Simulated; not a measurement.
{"formula": "RbCoCrF6", "space_group": "C2/m", "property": "refractive index and optical absorption", "method": {"name": "r²SCAN+U by independent particles, moved to HSE06's gap, without excitons, local fields, phonons or spin–orbit coupling", "program": "dft", "known_error": "We have no test on magnets, and in our tests on 54 other crystals with direct gaps over 1.2 eV, it missed the refractive index measured below the gap by 3% on average."}, "notes": ["In a magnet one shift for all transitions is crude, and those within an ion's own shell, which colour many such crystals, are missing.", "The onsets share the error of HSE06's gap. In our tests on 44 magnetic insulators of 3d metals, HSE06 missed the measured gap, mostly an edge of absorption, by 0.7 eV on average, and was usually too wide.", "The remaining notes are on the crystal's structure and ground state.", "In our tests on five chlorides and bromides, the gap in r²SCAN with a U was up to 1.5 eV too narrow. We have tested no fluoride, whose gap may be several eV too narrow.", "r²SCAN+U can choose the wrong magnetic order, or give one to a crystal that really has none.", "With a U, an order of the d orbitals can distort a crystal far more than it really does."], "caution": "Some of these results are doubtful; see the notes after them.", "values": {"refractive_index_at_long_wavelengths": 1.5, "electronic_permittivity": 2.25, "refractive_index_at_589_nm": 1.52, "refractive_index_at_589_nm_by_polarisation": {"at 7° from c": 1.5, "nearly perpendicular to the bc plane": 1.52, "along b": 1.52}, "birefringence_at_long_wavelengths": 0.02, "birefringence_at_589_nm": 0.021, "abbe_number": 48, "onset_of_direct_absorption_at_1_per_μm_eV": 3.94, "onset_above_band_gap_eV": 0.2, "onset_of_direct_absorption_at_10_per_μm_eV": 7.18, "direct_absorption_at_589_nm_per_μm": 0, "efficiency_of_an_ideal_solar_cell_0.5_μm_thick_by_direct_absorption_percent": 0.1}, "structure": {"cell": {"a": 12.654, "b": 7.224, "c": 7.287, "beta": 124.94}, "sites": [["Rb", "4i", 0.3882, 0, 0.6457], ["Co", "4e", 0.25, 0.25, 0], ["Cr", "2a", 0, 0, 0], ["Cr", "2c", 0, 0, 0.5], ["F", "4i", 0.0596, 0, 0.3093], ["F", "4i", 0.3307, 0, 0.0737], ["F", "8j", 0.1227, 0.1894, 0.079], ["F", "8j", 0.1228, 0.1893, 0.6665]], "relaxed_in": "r²SCAN+U (U = 2.3 eV on Co and 1 eV on Cr)", "starting_structure": "a calculated one from the Materials Project"}, "ground_state": {"method": "r²SCAN+U", "program": "dft", "energy_above_hull_meV_per_atom": 0, "magnetic_order": "ferrimagnetic"}, "notes_on_the_results": {"notes": ["Every transition is moved up by 1.09 eV, which makes the least direct gap 3.75 eV, as in HSE06. That is also its band gap, to within 0.02 eV.", "The transition across r²SCAN+U's least direct gap, at Γ, is forbidden or nearly so: its Kane energy 2|p|²/m is under 0.01 eV. No transition at that point up to 3.0 eV higher has a mean Kane energy of 1 eV.", "Some polarisation reaches 1 per μm at 3.88 eV, but from 4.17 to 4.63 eV none does, and only at 4.65 eV do they all. The first polarisation lies perpendicular to the bc plane and the last along b, 90° apart. In between, the strongest absorption falls back to 0.47 per μm, at 4.48 eV.", "Up to 11 eV, the mean ε₂, smoothed by 0.1 eV, has peaks of 0.42 at 4.9 eV, 0.95 at 7.5 eV and 2.4 at 9.7 eV.", "A weaker band lies below the main absorption, and the onset at 1 per μm may be either's.", "The remaining notes are on the crystal's structure and ground state.", "The crystal's relaxation began in space group Imma with 18 atoms in the primitive cell, and didn't keep that symmetry.", "In rougher runs, whose k-points may differ, another magnetic order lies only 2.9 meV per Co or Cr atom above the one that is given, and has a gap in r²SCAN+U that is about 0.4 eV wider."]}, "run_times": {"this_property": ["HSE06 single point with band energies (18 atoms, 3×3×3 k-mesh, bands at 7 k-points, spin-polarised): 97 s on 16 vCPUs (Intel Xeon 6975P-C).", "r²SCAN+U single point with independent-particle optics (18 atoms, 144 k-points, 72-point k-mesh for the optics, 160 bands, k·p interpolation between the k-points, spin-polarised): 55 s on 16 vCPUs (AMD EPYC).", "r²SCAN+U single point with independent-particle optics (18 atoms, 144 k-points, 1 k-point for the optics, 50 empty bands, spin-polarised): 1.7 min on 16 vCPUs (Intel Xeon).", "Together these used 67 vCPU-minutes."]}}